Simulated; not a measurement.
{"formula": "Cs3B3Se10", "space_group": "P-1", "property": "electric field gradients and quadrupole couplings", "method": {"name": "r²SCAN+rVV10", "program": "dft", "known_error": "In our tests on 74 crystals, 83 quadrupole couplings of various elements lay typically 10% from the measured ones, and within 25% four times in five, though small ones can be far off."}, "notes": ["The gradients are for atoms at rest. Vzz is the tensor's principal value of largest size. A coupling is the size of eQVzz/h, for the isotope's tabulated quadrupole moment Q (Stone, IAEA, INDC(NDS)-0833, 2021). A site's number counts its element's sites in the structure's order.", "The remaining notes are on the crystal's structure and ground state.", "The gap in r²SCAN+rVV10 is typically 20 to 30% too narrow, by our tests."], "caution": "Some of these results are doubtful; see the notes after them.", "values": {"sites": {"Cs1": {"Vzz_1e21_V_per_m2": -3.2, "asymmetry": 0.64, "isotope": "133Cs", "quadrupole_coupling_size_MHz": 0.265, "highest_NQR_line_MHz": 0.054}, "Cs2": {"Vzz_1e21_V_per_m2": -5.48, "asymmetry": 0.91, "isotope": "133Cs", "quadrupole_coupling_size_MHz": 0.454, "highest_NQR_line_MHz": 0.089}, "Cs3": {"Vzz_1e21_V_per_m2": -4.01, "asymmetry": 0.56, "isotope": "133Cs", "quadrupole_coupling_size_MHz": 0.333, "highest_NQR_line_MHz": 0.069}, "B1": {"Vzz_1e21_V_per_m2": 0.103, "asymmetry": 0.74, "Vzz_axis": "towards a neighbouring Se", "isotope": "11B", "quadrupole_coupling_size_MHz": 0.101, "highest_NQR_line_MHz": 0.055}, "B2": {"Vzz_1e21_V_per_m2": -0.29, "asymmetry": 0.53, "Vzz_axis": "at 37° to its shortest bond (to Se)", "isotope": "11B", "quadrupole_coupling_size_MHz": 0.287, "highest_NQR_line_MHz": 0.15}, "B3": {"Vzz_1e21_V_per_m2": 0.28, "asymmetry": 0.86, "Vzz_axis": "at 88° to its shortest bond (to Se)", "isotope": "11B", "quadrupole_coupling_size_MHz": 0.273, "highest_NQR_line_MHz": 0.153}, "Se1": {"Vzz_1e21_V_per_m2": -28.8, "asymmetry": 0.8}, "Se2": {"Vzz_1e21_V_per_m2": 46.6, "asymmetry": 0.96}, "Se3": {"Vzz_1e21_V_per_m2": 53.4, "asymmetry": 0.77}, "Se4": {"Vzz_1e21_V_per_m2": -28.2, "asymmetry": 0.94}, "Se5": {"Vzz_1e21_V_per_m2": 48.0, "asymmetry": 0.95}, "Se6": {"Vzz_1e21_V_per_m2": 50.0, "asymmetry": 0.95}, "Se7": {"Vzz_1e21_V_per_m2": 49.4, "asymmetry": 0.96}, "Se8": {"Vzz_1e21_V_per_m2": 50.8, "asymmetry": 0.9}, "Se9": {"Vzz_1e21_V_per_m2": 52.5, "asymmetry": 0.87}, "Se10": {"Vzz_1e21_V_per_m2": 50.6, "asymmetry": 0.95}}}, "structure": {"cell": {"a": 7.555, "b": 8.414, "c": 15.124, "alpha": 75.14, "beta": 84.75, "gamma": 79.28}, "sites": [["Cs", "2i", 0.0442, 0.3401, 0.2167], ["Cs", "2i", 0.249, 0.8307, 0.1435], ["Cs", "2i", 0.3354, 0.8207, 0.515], ["B", "2i", 0.0945, 0.3051, 0.5911], ["B", "2i", 0.2677, 0.0455, 0.7646], ["B", "2i", 0.3886, 0.6973, 0.9071], ["Se", "2i", 0.0712, 0.0705, 0.67], ["Se", "2i", 0.1442, 0.2838, 0.4589], ["Se", "2i", 0.1539, 0.5686, 0.3796], ["Se", "2i", 0.202, 0.915, 0.894], ["Se", "2i", 0.2298, 0.535, 0.983], ["Se", "2i", 0.2846, 0.2745, 0.7817], ["Se", "2i", 0.3088, 0.3932, 0.6229], ["Se", "2i", 0.407, 0.2638, 0.0257], ["Se", "2i", 0.4613, 0.658, 0.7787], ["Se", "2i", 0.4856, 0.0649, 0.2817]], "relaxed_in": "r²SCAN+rVV10", "starting_structure": "a measured one from the Crystallography Open Database"}, "ground_state": {"method": "r²SCAN+rVV10", "program": "dft", "energy_above_hull_meV_per_atom": 0, "magnetic_order": "none"}, "notes_on_the_results": {"notes": ["By Löwdin's projections, B1's p orbital along the axis of Vzz holds 0.79 electrons, and the two across it 0.79 each on average; B2's p orbital along the axis of Vzz holds 0.79 electrons, and the two across it 0.78 each on average; B3's p orbital along the axis of Vzz holds 0.77 electrons, and the two across it 0.80 each on average. These counts move charge from anions to cations, so they compare only between sites with like neighbours, and to about 0.03 electron. In our tests an imbalance of under 0.2 electron followed the gradient poorly.", "Where the asymmetry is near 1, Vzz's sign and axis say little."]}, "run_times": {"this_property": ["r²SCAN+rVV10 single point with electric field gradients (32 atoms, 48 k-points): 42 s on 16 vCPUs (AMD EPYC).", "r²SCAN+rVV10 single point (32 atoms, 48 k-points): 78 s on 16 vCPUs (AMD EPYC).", "Together these used 32 vCPU-minutes."]}}